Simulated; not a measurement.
{"formula": "VO(SO4)·3H2O", "space_group": "P2_1/c", "property": "Bader charges", "method": {"name": "r²SCAN+U+rVV10 (U = 1 eV on V), with Bader's analysis of the density", "program": "our DFT code", "known_error": "In our tests on over 100 crystals, our DFT code's and VASP's mean charges of an element differed by 0.01 e in the median, and by about 0.3 e at most, in perchlorates, where our DFT code's match a calculation with all the electrons."}, "notes": ["Sites are numbered by element in the order of the structure's list, and are given only where an element's atoms differ by 0.05 e or more.", "A Bader charge is not an oxidation state: in a salt it's usually smaller, and in an alloy it also counts how the atoms share the space.", "Our own script averages the atoms' charges, and gives any maximum of the density on a bond between two like atoms of a non-metal or metalloid to those atoms.", "The remaining notes are on the crystal's structure and ground state.", "r²SCAN+U+rVV10 can choose the wrong magnetic order, or give one to a crystal that really has none.", "A U can give moments to a compound with one d electron that really has none, as it does the metal SrVO₃, and VO₂, whose ions really pair."], "caution": "The crystal's structure or ground state is in some doubt; see the notes after the results.", "structure": {"cell": {"a": 7.283, "b": 7.296, "c": 12.02, "beta": 108.91}, "sites": [["V", "4e", 0.1937, 0.2217, 0.1257], ["H", "4e", 0.0272, 0.0134, 0.3774], ["H", "4e", 0.1489, 0.5237, 0.2431], ["H", "4e", 0.3135, 0.5156, 0.0209], ["H", "4e", 0.3279, 0.1544, 0.4449], ["H", "4e", 0.4325, 0.7583, 0.3239], ["H", "4e", 0.4831, 0.7136, 0.7074], ["S", "4e", 0.261, 0.6403, 0.488], ["O", "4e", 0.0688, 0.6955, 0.4961], ["O", "4e", 0.1035, 0.0335, 0.6649], ["O", "4e", 0.1783, 0.0942, 0.2287], ["O", "4e", 0.2449, 0.096, 0.4836], ["O", "4e", 0.2612, 0.6492, 0.3664], ["O", "4e", 0.3058, 0.049, 0.0339], ["O", "4e", 0.4088, 0.7334, 0.0634], ["O", "4e", 0.4699, 0.1877, 0.7073]], "relaxed_in": "r²SCAN+U+rVV10 (U = 1 eV on V)", "starting_structure": "a measured one from the Crystallography Open Database"}, "values": {"mean_charges_e": {"V": 2.16, "H": 0.65, "S": 4.1, "O": -1.27}, "charges_of_unlike_sites_e": {"O1": -1.39, "O2": -1.26, "O3": -0.8, "O4": -1.24, "O5": -1.41, "O6": -1.4, "O7": -1.41, "O8": -1.25}, "mean_basin_volumes_Å3": {"V": 7.5, "H": 1.6, "S": 3.4, "O": 16.0}}, "ground_state": {"method": "r²SCAN+U+rVV10", "program": "our DFT code", "energy_above_hull_meV_per_atom": 2, "magnetic_order": "ferromagnetic", "kind_of_order_is_decided_in_this_method": false}, "notes_on_the_results": {"notes": ["The remaining notes are on the crystal's structure and ground state.", "The magnetic order is undecided, since the lowest states are too close to rank with confidence."]}, "run_times": {"this_property": ["Our DFT code, r²SCAN+U+rVV10 single point with Bader charges (64 atoms, 75 k-points, spin-polarised): 2.1 min on 16 vCPUs (Intel Xeon)."]}}